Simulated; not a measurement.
{"formula": "Ba3Lu2MoO9", "space_group": "P-3m1", "property": "Bader charges", "method": {"name": "r²SCAN, with Bader's analysis of the density", "program": "our DFT code", "known_error": "In our tests on over 100 crystals, our DFT code's and VASP's mean charges of an element differed by 0.01 e in the median, and by about 0.3 e at most, in perchlorates, where our DFT code's match a calculation with all the electrons."}, "notes": ["Sites are numbered by element in the order of the structure's list, and are given only where an element's atoms differ by 0.05 e or more.", "A Bader charge is not an oxidation state: in a salt it's usually smaller, and in an alloy it also counts how the atoms share the space.", "Our own script averages the atoms' charges, and gives any maximum of the density on a bond between two like atoms of a non-metal or metalloid to those atoms.", "The remaining notes are on the crystal's structure and ground state.", "The gap in r²SCAN is typically 20 to 30% too narrow, by our tests."], "values": {"mean_charges_e": {"Ba": 1.59, "Lu": 2.15, "Mo": 2.87, "O": -1.33}, "charges_of_unlike_sites_e": {"O1": -1.43, "O2": -1.28}, "mean_basin_volumes_Å3": {"Ba": 23.0, "Lu": 11.4, "Mo": 8.4, "O": 13.8}}, "structure": {"cell": {"a": 5.959, "c": 7.291}, "sites": [["Ba", "1a", 0, 0, 0], ["Ba", "2d", "1/3", "2/3", 0.3193], ["Lu", "2d", "1/3", "2/3", 0.8327], ["Mo", "1b", 0, 0, 0.5], ["O", "3e", 0.5, 0, 0], ["O", "6i", 0.1534, 0.8466, 0.6507]], "relaxed_in": "r²SCAN", "starting_structure": "a calculated one from the Materials Project"}, "ground_state": {"method": "r²SCAN", "program": "our DFT code", "energy_above_hull_meV_per_atom": 0, "magnetic_order": "none"}, "run_times": {"this_property": ["Our DFT code, r²SCAN single point with Bader charges (15 atoms, 240 k-points): 41 s on 4 vCPUs (Intel Xeon)."]}}